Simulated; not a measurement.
{"formula": "ErPt4In", "space_group": "F-43m", "property": "optical response and colour of a metal", "method": {"name": "r²SCAN", "program": "our DFT code", "known_error": "In our tests on 21 metals, its reflectance near 633 nm missed the measured one by 4 percentage points in the median, but by 19 to 28 in copper, TiN and AuAl₂, and in an earlier test by 38 in VN."}, "notes": ["The spectrum is that of independent particles, without local fields or spin–orbit coupling. The free electrons' damping isn't calculated, but taken as 0.1 eV. The transitions between bands are smeared by 0.1 eV, and their lifetimes, which would smooth peaks and dips, are left out.", "A reflectance is a flat surface's at normal incidence, and the colour is that of its mirror reflection in daylight. They and ε are means over polarisations. The film is free-standing and has that mean ε, and the sunlight is AM1.5G. The sphere is far smaller than the wavelength, and a value for a range is a mean over photon energy. The dip is the lowest clear local minimum from 390 to 750 nm, and its place is only rough.", "The 4f electrons of Er are held in the core, so every transition from or to them is missing.", "The lowest plasmon is taken as the first energy at which ε₁ rises through zero with an ε₂ under 2, or under 5 if that zero is sharp. The strongest peak of energy loss can lie far higher. Over 8 eV ε₁ often grazes zero, so the plasmon can be many eV wide, and another zero could have counted. Its energy hasn't been tested against measurement.", "The remaining notes are on the crystal's structure and ground state.", "Er is calculated as trivalent, with its 4f electrons held in the core, so their moment and levels are left out. Its PAW file is pslibrary's, regenerated with an added f projector that was set by agreement with VASP.", "The ground state's values with spin–orbit coupling are our DFT code's without it, plus the changes that VASP finds in r²SCAN, since our DFT code can't add it with our PAW files that hold 4f electrons in the core."], "structure": {"cell": {"a": 7.562}, "sites": [["Er", "4a", 0, 0, 0], ["Pt", "16e", 0.6247, 0.6247, 0.6247], ["In", "4c", 0.25, 0.25, 0.25]], "relaxed_in": "r²SCAN", "starting_structure": "a calculated one from the Materials Project"}, "values": {"unscreened_plasma_energy_of_free_electrons_eV": 3.78, "lowest_plasmon_eV": 13.19, "interband_onset_eV": null, "reflectance_percent": {"450 nm": 51, "550 nm": 60, "633 nm": 54, "650 nm": 53}, "permittivity_at_633_nm": {"ε1": 8.5, "ε2": 25}, "dip_in_reflectance": {"wavelength_nm": 700, "reflectance_percent": 52}, "interband_ε2": {"0.5 eV": 98, "0.75 eV": 31, "1 eV": 29, "1.25 eV": 24, "1.5 eV": 33, "2 eV": 26, "3 eV": 16, "5 eV": 7.5}, "colour_CIELAB": {"L*": 81, "a*": -8, "b*": 5, "C*": 9}, "sunlight_absorbed_by_an_opaque_piece_percent": 42, "daylight_through_a_10_nm_film_percent": 15, "absorption_of_a_small_sphere_in_water_um2_per_um3": {"400 to 700 nm": 12, "700 to 1350 nm": 4.7}, "mean_interband_ε2_from_800_to_2500_nm": 36}, "ground_state": {"method": "r²SCAN", "program": "our DFT code", "energy_above_hull_meV_per_atom": 102, "magnetic_order_without_4f_moments": "none"}, "notes_on_the_results": {"notes": ["The mean ε₁ first rises through zero at 0.39 eV, but with an ε₂ of 93 that is too damped to count as a plasmon. The lowest zero that is sharp, or has little loss, is the plasmon at 13.19 eV.", "Up to 8 eV, the mean ε₂ of the transitions between bands has local peaks of 99 at 0.5 eV, 34 at 1.5 eV and 31 at 2.2 eV. It is already over 1 at 0.3 eV, the lowest energy that is looked at, so no onset is given. A clear window, in which it stays under 1 just above the plasmon, is looked for only where the plasmon lies under 5 eV.", "The absorption of a small sphere of it in water has no strong, clear peak between 0.5 and 5 eV, but rises to 71 μm² per μm³ by 5 eV. The sphere's plasmon needs ε₁ near −3.5 and a small ε₂."]}, "run_times": {"this_property": ["Our DFT code, r²SCAN single point with independent-particle optics (6 atoms, 8×8×8 k-mesh, 58 empty bands): 75 s on 4 vCPUs (AMD EPYC)."]}}